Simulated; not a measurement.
{"formula": "La2TiN3H", "space_group": "Immm", "property": "relaxed structure and formation energy", "method": {"name": "r²SCAN", "program": "dft", "known_error": "On compounds other than oxides and halides in our tests, it missed measured formation enthalpies by 0.06 eV per atom and volumes by 1.6% on average. Its competing phases and elements may have used any of our builds. Put on one zero, their energies agreed within 0.13 meV per atom in nine of ten, but about one magnetic run in fifty ended in another state."}, "notes": ["A learned potential took the relaxation's first steps, and DFT finished it. No distortion of lower symmetry was looked for, except any that an order of spins or orbitals brings, so the crystal may be unstable against one.", "The hull is built from a list of measured and predicted phases of these elements, in the same method. Most of those were relaxed by a learned potential and then loosely by DFT, which in a few left the potential's cell as it was.", "In our tests the cohesive energies of 22 transition metals missed by 0.4 eV per atom on average, and a compound carries its elements' errors in proportion.", "A label such as N1 counts that element's sites, in the structure's order.", "Our list of phases has no other structure of this formula, so none was compared."], "caution": "Some of these results are doubtful; see the notes after them.", "values": {"formation_energy_eV_per_atom": -1.474, "energy_above_hull_meV_per_atom": 0, "cohesive_energy_eV_per_atom": 5.65, "band_gap_eV": 0.29, "gap_is_direct": true, "least_direct_gap_eV": 0.29, "density_g_per_cm3": 6.37, "volume_Å3_per_atom": 13.73, "magnetic_order": "none", "dimensions_of_bonding": 3, "is_polar": false, "nearest_neighbours_Å": {"Ti–H": 1.86, "Ti–N": 1.99, "La–N": 2.49}, "neighbours": {"La": "7 N (1 at 2.49, 2 at 2.68 and 4 at 2.73 Å), 2 H at 2.77 Å, 4 Ti at 3.34 Å and 9 La at 3.72 to 3.98 Å", "Ti": "2 H at 1.86 Å, 4 N (2 at 1.99 and 2 at 2.07 Å) and 8 La at 3.34 Å [TiH₂N₄ octahedron]", "N1": "2 Ti at 1.99 Å (180° apart) and 4 La at 2.68 Å", "N2": "1 Ti at 2.07 Å and 5 La (1 at 2.49 and 4 at 2.73 Å)", "H": "2 Ti at 1.86 Å (180° apart) and 4 La at 2.77 Å"}, "shortest_distances_of_other_pairs_Å": {"Ti–Ti": 3.72}, "lowest_mixture_of_other_formulas": [{"formula": "La3Ti2N6", "space_group": "I4/mmm", "share_of_atoms": 0.524, "formation_energy_eV_per_atom": -1.632, "structure_is_from": "Alexandria"}, {"formula": "La2NH3", "space_group": "C2/m", "share_of_atoms": 0.286, "formation_energy_eV_per_atom": -1.002, "structure_is_by_analogy": true}, {"formula": "LaN", "space_group": "I4mm", "share_of_atoms": 0.095, "formation_energy_eV_per_atom": -1.531, "structure_is_from": "our own calculations"}, {"formula": "TiN", "space_group": "Fm-3m", "share_of_atoms": 0.095, "formation_energy_eV_per_atom": -1.943, "structure_is_from": "the Materials Project"}], "energy_above_that_mixture_meV_per_atom": -2}, "structure": {"cell": {"a": 3.722, "b": 3.98, "c": 12.973}, "sites": [["La", "4i", 0, 0, 0.3513], ["Ti", "2a", 0, 0, 0], ["N", "2d", 0.5, 0, 0.5], ["N", "4i", 0, 0, 0.1595], ["H", "2b", 0, 0.5, 0.5]], "relaxed_in": "r²SCAN", "before_relaxation": {"source": "a calculated one, made by putting other elements into a structure from the Materials Project or the Crystallography Open Database and relaxing it with the learned potential PET-OMat", "space_group": "Immm", "cell": {"a": 3.733, "b": 3.988, "c": 12.992}, "sites": [["La", "4i", 0, 0, 0.3513], ["Ti", "2a", 0, 0, 0], ["N", "2d", 0.5, 0, 0.5], ["N", "4i", 0, 0, 0.1605], ["H", "2b", 0, 0.5, 0.5]]}}, "notes_on_the_results": {"notes": ["With a gap as narrow as this crystal's, r²SCAN can put the wrong valley lowest, as it does in Ge.", "Through its 7 N and 2 H, La shares faces with 5 La and 4 Ti, edges with 4 La, and corners with 8 La and 1 Ti. Through its 4 N and 2 H, Ti shares faces with 8 La, and corners with 2 La and 4 Ti (Ti–H/N–Ti 180°).", "The formation energy is relative to double hcp La, ω-Ti (lower in r²SCAN than its usual form), N₂ molecules and H₂ molecules.", "The LaN in the mixture lies 12 meV per atom below a measured form, which is in space group Fm-3m (COD 1537959).", "No moments survive from a start with parallel spins.", "The band gap is direct, at the zone-boundary point k = (0.5, 0, 0.5). Here k is in the reciprocal axes of the conventional cell.", "In r²SCAN, a gap as narrow as this crystal's is often half the real one, or less."]}, "run_times": {"relaxation_and_ground_state": ["r²SCAN single point, 5 runs (7 atoms): from 6 s (147 k-points, light settings) to 13 s (512 k-points) on 4 vCPUs (Intel Xeon), summing to 50 s.", "r²SCAN relaxation (7 atoms, 240 k-points, 6 steps): 19 s on 4 vCPUs (Intel Xeon).", "r²SCAN single point with band energies, 3 runs (7 atoms, 240 k-points): from 10 s (bands at 11 k-points) to 16 s (bands at 222 k-points) on 4 vCPUs (Intel Xeon), summing to 38 s.", "Together these used 7.1 vCPU-minutes."]}}